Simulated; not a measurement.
{"formula": "BaSr2CoO5", "space_group": "I4/mcm", "property": "lattice thermal conductivity", "of": {"temperature_K": 600}, "method": {"name": "the phonons' Boltzmann equation with three-phonon, four-phonon and isotope scattering but none by spins, and wave-like tunnelling between branches, on forces from r²SCAN+U", "program": "The DFT code, phono3py 4.13 and FourPhonon 1.3, with our own scripts for the force constants", "known_error": "In our tests near 300 K, some in PBEsol, crystals that were too anharmonic for this method or had imaginary modes came out at 0.3 to 4 times the measured value."}, "notes": ["Ba and Sr are ordered here on sites with like surroundings, over which a real sample may mix them at random. The conductivity is the ordered model's. Scattering by disorder is left out, so the disordered alloy's may be several times lower, above all where it mixes unlike masses.", "The forces are those of the antiferromagnetic state that was calculated, at 0 K. Heat that the spins carry is left out, and so is their scattering of phonons. That scattering would lower the lattice's part, above all where the spins are disordered. In our test at 300 K, MnF₂, MnO and MnTe, and NiO and Fe₂O₃ with a U, came out at 0.7 to 1.4 times their measured conductivities, but Cr₂O₃ at 3.4 times.", "Wavevectors q are in the reciprocal axes of the conventional cell.", "The remaining notes are on the crystal's structure and ground state.", "In our tests on oxides, the gap in r²SCAN with a U missed measured ones by 0.5 eV on average, and was about as often too wide as too narrow.", "r²SCAN+U can choose the wrong magnetic order, or give one to a crystal that really has none."], "caution": "Some of these results are doubtful; see the notes after them.", "structure": {"cell": {"a": 6.99, "c": 11.319}, "sites": [["Ba", "4a", 0, 0, 0.25], ["Sr", "8h", 0.1769, 0.6769, 0], ["Co", "4b", 0, 0.5, 0.25], ["O", "4c", 0, 0, 0], ["O", "16l", 0.1397, 0.6397, 0.3506]], "relaxed_in": "r²SCAN+U (U = 2.3 eV on Co)", "starting_structure": "a calculated one from the Alexandria database"}, "values": {"conductivity_W_per_m_K": null}, "ground_state": {"method": "r²SCAN+U", "program": "dft", "energy_above_hull_meV_per_atom": 0, "magnetic_order": "antiferromagnetic"}, "notes_on_the_results": {"notes": ["The conductivity isn't settled, since at 600 K the calculated widths of its phonons are on average 8.2% of their frequencies, and we trust this perturbation theory only up to 8%. Without four-phonon scattering, whose calculated rates are unsure once they are so high, the mean width would be 4.9%. The fitted force constants give no imaginary phonon.", "The solution itself came to 1.25 W/(m K), as a mean over directions. That and the figures below may be far off, and count as no values. In our tests, crystals that were too anharmonic mostly came out at 0.4 to 0.9 times their measured conductivities, but CuI at 4 times. The force constants were fitted to the forces in 34 randomly displaced supercells, with Born charges found by perturbation theory with PBEsol+U, on the crystal as relaxed in that, with a U of 3.32 eV on Co.", "By direction, the solution came to 1.23 W/(m K) in the plane of a and b, and 1.29 along c.", "The heat capacity is 2.57 MJ/(m³ K). In displacements as large as classical thermal motion's, the cubic forces are 27% of the harmonic ones. The strongest bonds set that figure, which says little of a loosely held atom. Over all the modes, most of which carry little heat, the phonons' widths are on average 8.2% of their frequencies, and would be 4.9% without four-phonon scattering. Four-phonon collisions make 21% of the scattering of those that carry the heat.", "Half of the heat is carried by phonons below 57 cm⁻¹, and nine tenths below 264, in a spectrum that reaches 731 and whose widest gap runs from 392 to 639. Half is carried by free paths of over 5.1 nm, in modes that hold 0.82% of the heat capacity. Half is carried by phonons that are faster than 2.6 km/s, and half by those that live longer than 1.8 ps. These medians follow whichever modes still carry the heat, so more scattering can raise them.", "By frequency, in steps of 50 cm⁻¹ from zero, the shares of the heat are 46, 25, 10, 4, 4, 3 and 5%, with 3% above 350. By branch, counted from the lowest at each wavevector, the first 6 carry 25, 20, 21, 2, 1 and 1%, and the other 48 together 29%.", "These are the 8 modes with the largest shares of the heat on this mesh of 490 wavevectors, each with its number of equivalent wavevectors, its frequency, speed and lifetime, and their joint share: branch 3 at q = (1/7, 0, 0), ×4, 35 cm⁻¹, 5.0 km/s, 6.9 ps, 5.8%; branch 3 at q = (1/7, 0, 1/5), ×8, 48 cm⁻¹, 4.9 km/s, 2.8 ps, 3.6%; branch 1 at q = (1/7, 0, 1/5), ×8, 26 cm⁻¹, 2.8 km/s, 7.9 ps, 3.3%; branch 1 at q = (1/7, 0, 0), ×4, 20 cm⁻¹, 2.8 km/s, 11 ps, 2.9%; branch 2 at q = (1/7, 0, 1/5), ×8, 27 cm⁻¹, 3.0 km/s, 5.8 ps, 2.8%; branch 2 at q = (1/7, 0, 0), ×4, 22 cm⁻¹, 3.1 km/s, 8.1 ps, 2.7%; branch 3 at q = (0, 0, 1/5), ×2, 31 cm⁻¹, 5.1 km/s, 6.8 ps, 2.4%; branch 3 at q = (1/7, 1/7, 1/5), ×8, 58 cm⁻¹, 4.5 km/s, 2.2 ps, 2.2%. The modes nearest Γ also stand for the longer waves that the mesh misses, so their shares, and those of the lowest frequencies, depend on the mesh. The four-phonon rates are sampled at random, so the lifetime and share of a mode that is scattered mostly that way can be far off.", "It would be 21% higher without four-phonon scattering, the same with one isotope of each element, and the same by relaxation times. Tunnelling between modes gives 44% of it, or 0.54 W/(m K), which is left out of the shares of the heat above. Our own correction for the longest sound waves, which phono3py's mesh samples poorly, gives 8% of the conductivity. In grains of 100 nm, whose walls scatter every phonon, it is 1.17 W/(m K), or 94% as much. That includes 0.54 W/(m K) of tunnelling, which was calculated again with the walls' scattering added to the modes' widths. Of the heat in those grains, tunnelling aside, half is carried below 59 cm⁻¹ and nine tenths below 284, and the lowest three branches carry 63%. With tunnelling, the conductivity within such a grain is 1.16 W/(m K) along a, 1.16 along b and 1.21 along c. Tunnelling isn't calculated again for the mean values without four-phonon scattering and with one isotope of each element, but is held at 0.54 W/(m K).", "By the fitted force constants, the lowest optical mode at Γ is 71 cm⁻¹, moving the atoms mostly along c, with 81% of its kinetic energy on Ba and 19% on Sr; and the lowest mode of the waves that double the cell, at q = (1/2, 0, 1/2), is 66 cm⁻¹, with 61% of its kinetic energy on Ba and 29% on Sr. A mode can be low because its atoms are heavy, so these shares needn't show which atom is held most loosely.", "At 600 K its phonons are strongly damped. Heat then also shifts their frequencies, which is left out, and can change the value by a third or more.", "A separate calculation of its harmonic spectrum, by frozen waves, found no imaginary mode at its own wavevectors."]}, "run_times": {"this_property": ["Drawing of randomly displaced supercells: 2 s on 4 vCPUs (Intel Xeon).", "r²SCAN+U single point, 38 runs (spin-polarised): from 44 s (108 atoms, 4 k-points) to 6.7 min (180 atoms, 6 k-points) on 16 vCPUs, summing to 88 min.", "PBEsol+U single point, 2 runs (36 atoms, 16 k-points, spin-polarised): 21 to 23 s each on 4 vCPUs (AMD EPYC).", "PBEsol+U single point, 2 runs (36 atoms, spin-polarised): 18 s (72 k-points) and 25 s (128 k-points) on 16 vCPUs (AMD EPYC).", "PBEsol+U search for the lowest filling of the orbitals (36 atoms, 8 k-points, spin-polarised, light settings): 14 s on 4 vCPUs (AMD EPYC).", "PBEsol+U relaxation (36 atoms, 36 k-points, spin-polarised, 6 steps): 20 s on 16 vCPUs (AMD EPYC).", "PBEsol+U single point with band energies, 2 runs (36 atoms, 72 k-points, spin-polarised): 22 s (bands at 3 k-points) and 35 s (bands at 45 k-points) on 16 vCPUs (AMD EPYC).", "PBEsol+U DFPT permittivity and Born charges with their ground state (36 atoms, 72 k-points, 144-point k-mesh for the density and further k-points of its own for the field's response, spin-polarised): 3.1 min on 32 vCPUs (AMD EPYC).", "phono3py and FourPhonon, phonon Boltzmann transport with three-phonon scattering and randomly sampled four-phonon processes, after a fit of force constants to given forces (18 atoms, 490 three-phonon q-points): 4.0 min on 16 vCPUs (AMD EPYC).", "Together these used 27 vCPU-hours."]}}